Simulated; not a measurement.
{"formula": "Cs4ScPu3S8", "space_group": "R-3m", "property": "relaxed structure and formation energy", "method": {"name": "r²SCAN+rVV10", "program": "dft", "known_error": "On compounds of Pa to Cm in our tests, with or without rVV10, it missed over 50 measured formation enthalpies by 0.07 to 0.08 eV per atom and 147 volumes by 2.2% on average."}, "notes": ["A learned potential took the relaxation's first steps, and DFT finished it. No distortion of lower symmetry was looked for, except any that an order of spins or orbitals brings, so the crystal may be unstable against one.", "The values with spin–orbit coupling rest on a further run, with no atom moved and the spins started along c. All the others leave it out. With Pa to Cm we haven't tested the coupling's effect on the formation energy against measurement, and it can differ much between functionals and between programs.", "The hull is built from a list of measured and predicted phases of these elements, in the same method. Most of those were relaxed by a learned potential and then loosely by DFT, which in a few left the potential's cell as it was.", "In our tests the cohesive energies of 22 transition metals missed by 0.4 eV per atom on average, and a compound carries its elements' errors in proportion.", "In our tests the cohesive energies of Th to Cm missed by up to 1 eV per atom.", "The density takes Pu's mass number as 244.", "A label such as Cs1 counts that element's sites, in the structure's order.", "The formation energy is relative to bcc Cs, hcp Sc (ferromagnetic in r²SCAN+rVV10, unlike the real metal; the moments lower that metal by about 40 meV per Sc atom), distorted δ-Pu (not its usual form, antiferromagnetic in r²SCAN+rVV10, unlike the real metal) and orthorhombic S₈.", "Our list of phases has no other structure of this formula, so none was compared.", "A partly filled 5f shell has several states in r²SCAN, and a calculation can end in one that is up to 0.1 eV per atom above the lowest, with another gap and another ranking of the magnetic orders.", "The moments on plutonium are the spins alone, without the orbital moment, which opposes the spin and is usually as large or larger. The real moments on plutonium, and their order, may be quite different, or they may vanish. With five 5f electrons plutonium's real moment is about 1 μB at most, and with six it is zero, so a larger spin here doesn't mean a larger real moment.", "Plutonium has no stable isotope, so this crystal is radioactive.", "Whether the band gap is direct is left open, since the calculated cell is nearly 4 copies of a smaller one, whose bands it folds together. r²SCAN puts the filled 5f levels of plutonium too high and the empty ones too low, so the real gap may be much wider than r²SCAN's.", "With spin–orbit coupling a gap in r²SCAN+rVV10 is usually too narrow, so it needn't be nearer the real one than the gap without.", "r²SCAN+rVV10 can choose the wrong magnetic order, or give one to a crystal that really has none."], "caution": "Some of these results are doubtful; see the notes after them.", "structure": {"cell": {"a": 8.183, "c": 23.955}, "sites": [["Cs", "3a", 0, 0, 0], ["Cs", "9e", 0.5, 0, 0], ["Sc", "3b", 0, 0, 0.5], ["Pu", "9d", 0.5, 0, 0.5], ["S", "6c", 0, 0, 0.229], ["S", "18h", 0.1587, 0.8413, 0.5598]], "relaxed_in": "r²SCAN+rVV10", "before_relaxation": {"source": "a calculated one from the Alexandria database", "space_group": "R-3m", "cell": {"a": 8.208, "c": 24.036}, "sites": [["Cs", "3a", 0, 0, 0], ["Cs", "9e", 0.5, 0, 0], ["Sc", "3b", 0, 0, 0.5], ["Pu", "9d", 0.5, 0, 0.5], ["S", "6c", 0, 0, 0.2266], ["S", "18h", 0.1603, 0.8397, 0.559]]}}, "values": {"formation_energy_eV_per_atom": -1.961, "energy_above_hull_meV_per_atom": 9, "cohesive_energy_eV_per_atom": 4.65, "band_gap_eV": 0.68, "density_g_per_cm3": 5.61, "volume_Å3_per_atom": 28.94, "magnetic_order": "ferromagnetic", "kind_of_order_is_decided_in_this_method": false, "net_moment_μB_per_formula_unit": 15.0, "formation_energy_with_spin_orbit_eV_per_atom": -1.95, "band_gap_with_spin_orbit_eV": 0.47, "dimensions_of_bonding": 3, "is_polar": false, "nearest_neighbours_Å": {"Sc–S": 2.67, "Pu–S": 2.79, "Cs–S": 3.44}, "neighbours": {"Cs1": "6 S at 3.56 Å", "Cs2": "6 S (2 at 3.44 and 4 at 3.45 Å)", "Sc": "6 S at 2.67 Å [ScS₆ octahedron, angles 86 to 94°]", "Pu": "6 S (2 at 2.79 and 4 at 2.81 Å) [PuS₆ octahedron, angles 81 to 99°]", "S1": "3 Pu at 2.79 Å and 3 Cs at 3.44 Å", "S2": "1 Sc at 2.67 Å, 2 Pu at 2.81 Å and 3 Cs (2 at 3.45 and 1 at 3.56 Å)"}, "lowest_mixture_of_other_formulas": [{"formula": "CsPuS2", "space_group": "P6_3/mmc", "share_of_atoms": 0.75, "formation_energy_eV_per_atom": -1.956, "structure_is_from": "Alexandria"}, {"formula": "CsScS2", "space_group": "P6_3/mmc", "share_of_atoms": 0.25, "formation_energy_eV_per_atom": -2.014, "structure_is_by_analogy": true}], "energy_above_that_mixture_meV_per_atom": 9}, "notes_on_the_results": {"notes": ["Through its 6 S, Sc shares edges with 6 Pu. Through its 6 S, Pu shares edges with 2 Sc and 4 Pu. That count leaves out Cs.", "The magnetic order is undecided, since the lowest states are too close to rank with confidence.", "Spin–orbit coupling changes the gap by at most a third, and on average narrows the direct gaps by under a third of the least one, so the bands are taken not to be inverted by it."]}, "run_times": {"relaxation_and_ground_state": ["The learned potential PET-OMat, first guess at the structure, which DFT may not use (16 atoms): 9 s on 4 vCPUs (Intel Xeon).", "r²SCAN+rVV10 single point (16 atoms, 25 k-points, spin-polarised): 1.8 min on 4 vCPUs (Intel Xeon).", "r²SCAN+rVV10 single point, 11 runs (spin-polarised): from 23 s (16 atoms, 50 k-points, light settings) to 5.5 min (64 atoms, 16 k-points, light settings) on 16 vCPUs, summing to 16 min.", "r²SCAN+rVV10 relaxation (16 atoms, 50 k-points, spin-polarised, 6 steps): 2.5 min on 16 vCPUs (Intel Xeon).", "r²SCAN+rVV10 single point with band energies, 3 runs (16 atoms, spin-polarised): from 24 s (3×3×3 k-mesh, bands at 13 k-points) to 85 s (98 k-points, bands at 50 k-points) on 16 vCPUs, summing to 2.8 min.", "r²SCAN+rVV10+SOC single point with band energies, 2 runs (16 atoms, 3×3×3 k-mesh): 2.6 min (bands at 13 k-points) and 3.4 min (with a search for the band edges over many further k-points) on 16 vCPUs (AMD EPYC).", "Together these used 7.5 vCPU-hours."]}}